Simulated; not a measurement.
{"formula": "PdSi", "space_group": "P4/nmm", "property": "plasma frequency and Fermi velocity", "method": {"name": "r²SCAN", "program": "The DFT code and BoltzTraP2 26.3.1", "known_error": "In our tests on 28 metals, its plasma frequencies missed the measured ones by 13% in the median and were mostly too high, most of all in the magnets Fe and FeSn, at 1.7 and 2.6 times the measured."}, "notes": ["BoltzTraP2 interpolated the bands from 320 irreducible k-points. The sums over the Fermi surface are at 300 K, without spin–orbit coupling. The plasma frequency is Drude's, unscreened. All electrons are taken to have one mean free path λ, which isn't calculated. Correlations that make electrons heavier are left out."], "values": {"plasma_frequency_eV": 5.45, "rms_fermi_velocity_1e5_m_per_s": 8.38, "resistivity_times_mean_free_path_1e-16_ohm_m2": 15.0, "lowest_plasma_frequency_eV": 5.17, "highest_plasma_frequency_eV": 5.96, "resistivity_times_mean_free_path_along_best_axis_1e-16_ohm_m2": 11.8, "resistivity_times_mean_free_path_along_worst_axis_1e-16_ohm_m2": 17.4}, "structure": {"origin_choice": 2, "cell": {"a": 3.376, "c": 4.985}, "sites": [["Pd", "2c", 0.25, 0.25, 0.1666], ["Si", "2c", 0.25, 0.25, 0.6577]], "relaxed_in": "r²SCAN", "starting_structure": "a calculated one from the Alexandria database"}, "ground_state": {"method": "r²SCAN", "program": "dft", "energy_above_hull_meV_per_atom": 60, "magnetic_order": "none"}, "notes_on_the_results": {"notes": ["The plasma frequency is 5.17 eV in the ab plane and 5.96 along c, with a root mean square of 5.45. On their own k-mesh, these sums have 0.23 states per eV and atom at the Fermi level.", "The resistivity times λ is 17.4 × 10⁻¹⁶ Ω m² in the ab plane and 11.8 along c, with a harmonic mean of 15.0.", "The remaining notes are on the crystal's structure and ground state.", "Another structure of this formula, a measured one (COD 1527349) in space group Pnma, lies 56 meV per atom below the crystal."]}, "run_times": {"this_property": ["r²SCAN single point with band energies, 3 runs (4 atoms, 768 k-points): from 7 s (bands at 129 k-points) to 11 s (bands at 320 k-points) on 4 vCPUs (AMD EPYC), summing to 26 s.", "BoltzTraP2, band interpolation and Boltzmann transport, 2 runs (4 atoms, 4 bands): 7 s (129 irreducible k-points) and 8 s (320 irreducible k-points) on 4 vCPUs (AMD EPYC).", "Together these used 2.7 vCPU-minutes."]}}